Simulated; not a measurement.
{"film": "amorphous In–Ga–Zn oxide (In:Ga:Zn = 1:3:2)", "defect": "an oxygen vacancy", "method": "Plane-wave PAW DFT in VASP 6.6.1, with the potentials In_d, Ga_d_GW, Zn, O and H, at 450 eV, in a periodic amorphous cell of about 72 metal atoms, made self-consistent at the one k-point (¼, ¼, ¼). Each run begins with a rough one in PBEsol, which in a charged cell gives a BRMIX warning, as it starts from neutral atoms. Every run is a single point at a structure that r²SCAN relaxed in our DFT code, in a cell that a learned potential had quenched. A defect's structure is a minimum from a search about one site. It needn't be the lowest there, nor its charge the stable one. The cell has one defect for about 100 O, and a uniform background cancels any charge. Its O are matched to the perfect film's by the least movement, which also names any vacant site, and a distance from the defect is from the nearest of that site and its H. The O K edge is the absorption of X-rays by one O's 1s electron, in the dipole approximation, as the mean of three polarisations. The cell is made self-consistent, without spin, with a whole 1s electron or half of one taken from that O and from the cell, in the meta-GGA r²SCAN or LAK. With that density held, the empty levels are found at four special k-points. A line's energy is its level, plus the cost in total energy of the whole hole in the same functional, plus one constant for each method, which puts crystalline ZnO's highest peak at 537.6 eV, the median of seven published spectra, which span 1.1 eV. Lines are Gaussians, 1 eV wide at half height, and there are no vibrations or excitations of a second electron. Everything is for 528 to 548 eV. The edge is where the cross-section first reaches 0.25 Mb, the mean energy is weighted by it, and a peak is a maximum that stands out by 3% of the highest. An initial-state shift is the depth of r²SCAN's 1s level with no hole, less the mean in the perfect cell. For that, the levels of the half of the atoms that lie furthest from the defect are aligned with the perfect cell's. The O is the hydroxyl's, or at a vacancy the one within 4 Å whose level the vacancy changes most, up or down. It's compared with the O at the same site of the perfect film. A film's spectrum would be the mean over all its O. In, Ga and Zn count as bonded to O within 2.65, 2.35 and 2.5 Å, and to H within 2.45, 2.2 and 2.25, and H to O within 1.3.", "film's_making": "The film is modelled by 8 cubic, periodic and stoichiometric cells of 168 atoms, with no surface and no hydrogen of their own. A learned potential cooled each from a melt, at 10 K/ps from 1,900 to 700 K, at no pressure. r²SCAN relaxed the cells to zero pressure, though a cube keeps a shear stress of about 1 GPa, and aged them: it put a vacancy (neutral, and +2) or a proton at each O, or a hydride beside each metal atom, relaxed, undid that and relaxed again, and kept any form that was over 0.04 eV lower with no O–O or metal–metal bond. A wider search can still find lower ones. A sputtered or ALD film isn't made so, and its structure may differ.", "known_errors": "At three sites in r²SCAN with a whole hole, a 3×3×3 mesh in place of the four k-points changed the cross-section by 1% on average, and moved the edge and peaks by at most 0.1 eV, though a faint peak can come or go. No larger cell was tried, and no second code has repeated a spectrum.", "lab_check": "Six measured peaks of crystalline β-Ga₂O₃, In₂O₃ and Mg(OH)₂ were compared with our nearest ones. On the scale that we had fixed beforehand, from the highest peaks of ZnO and MgO, r²SCAN's with a whole hole were 1.0 eV off on average, or 30% of the peaks' spacing, which misses our bar of 15%. That matched different peaks of MgO, so after seeing the spectra we set the scale here on ZnO alone. On it the miss is 0.5 eV (15%) with a whole hole in either functional, which is no fresh test. Half a hole does as well on the oxides, but gives no separate first peak in the hydroxide. The heights weren't checked, and we found no measured spectrum of a film like these or of a defect.", "series": "O K edges: oxygen vacancies in amorphous In–Ga–Zn oxide (In:Ga:Zn = 1:3:2)", "cell": {"name": "cell 8, site 108", "atoms_with_no_defect": "In12 Ga36 Zn24 O96", "side_Å": 12.84, "film's_density_g/cm³": 5.48}, "charge": "0", "metals_about_the_vacant_site_in_the_perfect_film": "GaZn3", "atoms_within_4_Å_of_the_defect_or_described_below,_by_their_numbers_in_this_cell,_xyz_in_Å": "the vacant site: 0.00 0.00 0.00; Zn 60: -0.95 0.18 -0.63; Ga 28: 0.79 0.40 1.06; O 121: 0.85 -1.41 1.80; O 155: 2.29 -1.53 -0.40; O 99: -0.49 0.86 -2.63; O 160: -1.93 -1.31 -1.60; O 131: 2.54 1.33 0.55; O 149: -2.25 1.83 -0.54; Zn 71: -0.53 2.60 -1.33; O 104: 0.61 1.21 2.70; Zn 59: -0.44 -2.48 -1.92; Ga 34: 1.38 -2.84 0.63; O 151: -2.06 -1.00 2.69; Ga 19: -0.40 -1.76 3.08; O 117: 0.45 3.57 -0.05; O 72: -0.04 -3.59 -0.34; Ga 17: 2.21 3.06 -0.14; Zn 61: 3.54 0.75 -1.16; O 154: 1.06 -2.03 -3.04", "about_this_form": ["The film doesn't go back once this defect is undone, so its changes include a lasting rearrangement."], "O": "atom 151", "is": "the most changed O within 4 Å", "neighbours_(and_how_many_O_each_metal_has)": "Ga at 1.85 Å (4 O), Ga at 1.88 Å (4 O), Zn at 1.96 Å (4 O)", "from_the_defect_Å": 3.54, "in_the_perfect_film": "Ga at 1.92 Å (4 O), Ga at 2.02 Å (4 O), Zn at 2.04 Å (4 O), Zn at 2.14 Å (4 O)", "moved_from_there_Å": 0.36, "initial-state_shift_in_r²SCAN_eV": -0.12, "of_which_the_change_from_the_perfect_film_eV": -1.1, "absorption_in_the_perfect_film": {"cross-section_in_Mb_at_every_0.5_eV_from_528_eV": {"r²SCAN, whole hole": "0.00 0.00 0.00 0.00 0.00 0.00 0.00 0.01 0.04 0.11 0.30 0.73 1.36 1.72 1.58 1.28 1.06 0.94 0.86 0.78 0.69 0.59 0.52 0.49 0.47 0.38 0.30 0.27 0.25 0.26 0.29 0.34 0.38 0.41 0.39 0.36 0.35 0.37 0.38 0.34 0.31", "r²SCAN, half a hole": "0.00 0.00 0.00 0.00 0.00 0.00 0.00 0.02 0.06 0.15 0.28 0.52 0.92 1.38 1.65 1.54 1.33 1.34 1.30 1.13 0.95 0.82 0.75 0.73 0.65 0.51 0.39 0.33 0.32 0.34 0.39 0.43 0.46 0.46 0.43 0.41 0.44 0.44 0.40 0.36 0.36", "LAK, whole hole": "0.00 0.00 0.00 0.00 0.00 0.00 0.00 0.02 0.06 0.14 0.36 0.83 1.42 1.68 1.49 1.18 1.00 0.90 0.83 0.75 0.64 0.54 0.48 0.47 0.45 0.36 0.28 0.26 0.25 0.25 0.28 0.33 0.38 0.40 0.39 0.37 0.35 0.36 0.36 0.33 0.31"}, "peaks_in_eV_(and_Mb)": {"r²SCAN, whole hole": "534.6 (1.73), 544.6 (0.41)", "r²SCAN, half a hole": "535.1 (1.65), 544.2 (0.46)", "LAK, whole hole": "534.5 (1.68), 544.6 (0.40)"}, "edge_eV": {"r²SCAN, whole hole": 532.91, "r²SCAN, half a hole": 532.89, "LAK, whole hole": 532.8}, "mean_energy_eV": {"r²SCAN, whole hole": 538.29, "r²SCAN, half a hole": 538.61, "LAK, whole hole": 538.24}}, "absorption_with_the_defect": {"cross-section_in_Mb_at_every_0.5_eV_from_528_eV": {"r²SCAN, whole hole": "0.00 0.00 0.00 0.00 0.00 0.00 0.01 0.03 0.07 0.16 0.33 0.60 0.97 1.25 1.29 1.13 0.98 0.89 0.86 0.88 0.81 0.73 0.68 0.61 0.51 0.44 0.40 0.38 0.36 0.41 0.42 0.38 0.34 0.36 0.38 0.36 0.33 0.32 0.32 0.33 0.35", "r²SCAN, half a hole": "0.00 0.00 0.00 0.00 0.00 0.01 0.02 0.05 0.08 0.15 0.25 0.43 0.67 0.97 1.14 1.14 1.16 1.14 1.09 1.01 0.98 1.01 1.02 0.91 0.73 0.62 0.55 0.48 0.49 0.53 0.51 0.44 0.44 0.47 0.45 0.42 0.38 0.36 0.37 0.38 0.41", "LAK, whole hole": "0.00 0.00 0.00 0.00 0.00 0.00 0.01 0.04 0.08 0.18 0.38 0.69 1.03 1.22 1.19 1.05 0.95 0.87 0.84 0.84 0.75 0.68 0.66 0.59 0.49 0.41 0.38 0.36 0.36 0.41 0.42 0.36 0.33 0.35 0.36 0.34 0.32 0.31 0.32 0.34 0.35"}, "peaks_in_eV_(and_Mb)": {"r²SCAN, whole hole": "534.8 (1.31), 542.8 (0.43)", "r²SCAN, half a hole": "536.1 (1.16), 538.8 (1.03), 542.6 (0.53), 544.6 (0.47)", "LAK, whole hole": "534.7 (1.23), 542.8 (0.42)"}, "edge_eV": {"r²SCAN, whole hole": 532.8, "r²SCAN, half a hole": 532.98, "LAK, whole hole": 532.7}, "mean_energy_eV": {"r²SCAN, whole hole": 538.62, "r²SCAN, half a hole": 539.08, "LAK, whole hole": 538.57}}, "change_from_the_perfect_film_eV": {"edge": {"r²SCAN, whole hole": -0.1, "r²SCAN, half a hole": 0.09, "LAK, whole hole": -0.1}, "mean energy": {"r²SCAN, whole hole": 0.33, "r²SCAN, half a hole": 0.47, "LAK, whole hole": 0.33}}, "run_times": ["r²SCAN ground state, with core levels and field gradients, in VASP, 2 runs (167 to 168 atoms): 541 to 898 s each on 16 vCPUs (Intel Xeon).", "r²SCAN single point with a core hole, and its absorption at that density, in VASP, 2 runs (167 to 168 atoms): 2,158 to 2,205 s each on 16 vCPUs (AMD EPYC, Intel Xeon).", "r²SCAN single point with half a core hole, and its absorption at that density, in VASP, 2 runs (167 to 168 atoms): 2,699 to 3,081 s each on 16 vCPUs (AMD EPYC, Intel Xeon).", "LAK single point with a core hole, and its absorption at that density, in VASP, 2 runs (167 to 168 atoms): 2,464 to 2,706 s each on 16 vCPUs (AMD EPYC, Intel Xeon).", "LAK ground state, with core levels and field gradients, in VASP, 2 runs (167 to 168 atoms): 667 to 727 s each on 16 vCPUs (Intel Xeon)."]}